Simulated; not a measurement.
{"formula": "MgIn2VO6", "space_group": "P1", "property": "band gap", "method": {"name": "HSE06, without phonons or spin–orbit coupling", "program": "dft", "known_error": "In our tests on seven magnetic oxides of Ti or V, HSE06's gap was 0.9 to 2.2 eV wider than the measured one."}, "notes": ["The least direct gap is taken within one spin.", "HSE06's band edges were sought on its k-mesh, at points where the ground state's bands lie at or near their edges, and where its own levels pointed to a narrower gap. So a place that symmetry doesn't fix is usually taken from those bands, and is only rough.", "Excitations within a partly filled d shell can absorb light far below this gap.", "HSE06 with spin–orbit coupling isn't set up here for magnets.", "Spin–orbit coupling, which is left out, may change this gap.", "Coordinates of k are in the reciprocal axes of the conventional cell.", "The remaining notes are on the crystal's structure and ground state.", "r²SCAN+U can choose the wrong magnetic order, or give one to a crystal that really has none.", "A U can give moments to a compound with one d electron that really has none, as it does the metal SrVO₃, and VO₂, whose ions really pair."], "caution": "The crystal's structure or ground state is in some doubt; see the notes after the results.", "structure": {"cell": {"a": 5.227, "b": 5.296, "c": 5.541, "alpha": 61.62, "beta": 89.63, "gamma": 60.68}, "sites": [["Mg", "1a", 0, 0, 0], ["In", "1a", 0.2897, 0.4306, 0.8494], ["In", "1a", 0.78, 0.4452, 0.3431], ["V", "1a", 0.4955, 0.0069, 0.4854], ["O", "1a", 0.1293, 0.5046, 0.1973], ["O", "1a", 0.2446, 0.9206, 0.6848], ["O", "1a", 0.3777, 0.9257, 0.1981], ["O", "1a", 0.6217, 0.1654, 0.6892], ["O", "1a", 0.7024, 0.1791, 0.2002], ["O", "1a", 0.8607, 0.5446, 0.6773]], "relaxed_in": "r²SCAN+U (U = 1 eV on V)", "starting_structure": "a calculated one from the Alexandria database"}, "values": {"band_gap_eV": 2.66, "gap_type": "indirect", "valence_top_at": "near k = (0.62, 0.46, 0.33)", "conduction_bottom_at": "zone-boundary point k = (0.5, 0.5, 0)", "least_direct_gap_eV": 2.81, "least_direct_gap_at": "near k = (0.53, 0.41, 0.32)", "band_gap_with_spin_orbit_eV": null, "sizes_of_the_largest_moments_within_atomic_spheres_μB": {"V": 0.77}}, "ground_state": {"method": "r²SCAN+U", "program": "dft", "energy_above_hull_meV_per_atom": 65, "band_gap_eV": 1.09, "magnetic_order": "ferromagnetic", "kind_of_order_is_decided_in_this_method": false}, "notes_on_the_results": {"notes": ["Both edges belong to the majority spin.", "The remaining notes are on the crystal's structure and ground state.", "The magnetic order is undecided, since the lowest states are too close to rank with confidence.", "The gap depends on the order: in r²SCAN+U and on the same k-points, another state, with opposed spins and no net moment, has a gap that is 0.15 eV wider."]}, "run_times": {"this_property": ["HSE06 single point with band energies (10 atoms, 4×4×4 k-mesh, bands at 4 k-points, spin-polarised): 34 s on 16 vCPUs (AMD EPYC)."]}}